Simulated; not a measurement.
{"what": "Modifying a surface, as before an etch: added S, on bare Al(110)", "coverage": "2 S atoms in the cell, which is 2.2 per nm², or 1/4 for each (1×1) cell of the unreconstructed face", "series": "The coverage changes, through 1, 2, 4, 6, 8, 12 and 16 in the cell.", "method": "Plane-wave PAW DFT in our DFT code, with a smooth cutoff centred on 570 eV, a shifted 3×4 mesh, a dipole correction, and Gaussian smearing of 0.2 eV, extrapolated to zero. Slabs and gases were relaxed in r²SCAN+rVV10. RPBE and rev-vdW-DF2 are single points on the r²SCAN+rVV10 structures and lattice, and of those only rev-vdW-DF2 has dispersion. The cell keeps the untreated lattice, so a modified layer can be strained. Energies have no zero-point, thermal or spin–orbit terms, and none is a barrier. Each slab's energy had a search for lower electronic states, spin-polarised ones included. Each gas is the lowest of a few shapes, in each functional's own lowest spin, which needn't be the measured ground state.", "starting_surface": "Al₆₄, over 90.0 Å². The slab was cut from the bulk crystal, with 8 atomic layers. The lowest 3 are held at the bulk's places.", "search": "Basin hopping with short anneals, on the learned potentials PET-MAD-XS and PET-MAD-S (1.6), which have no spin, tried 6,114 structures, with the added atoms on the surface, in its bonds and beneath it. The lowest structures with other added elements were also tried here, first on a learned potential. The surface's own atoms could move, but none was added or lost. A structure didn't count if a molecule had come off, if two like added atoms had bonded, if one lay among the held atoms, or if it stood over 6 Å above the starting top. DFT calculated 16 of them and relaxed 8, with PET-MAD-S choosing the optimiser's steps. DFT ranked them without spin, apart from the few that had a search for lower states. The lowest in this cell needn't be the real surface's form, nor one that it can reach.", "known_errors": "This kind's check against measurements passed for structures, and missed for energies and levels. In r²SCAN+rVV10, 25 bond lengths of adatoms on metals, Si and Ge were off by a mean 1.3% (0.03 Å), and the commonest site was right in all 30 layers, though for I on Ni(100) the lowest structure was a rebuilt one, and not the measured overlayer. It overbound H, O, Cl and I on metals by a mean 12% of the bond to the free atom (0.41 eV in 14 cases, against a mark of 8%), and by 28% in the four with a halogen. On those 14, rev-vdW-DF2 erred by 12% and RPBE by 5%. They take the lowest calculated coverage, which can be below the measured one. In r²SCAN+rVV10, eight changes of a work function, ionisation energy or electron affinity were off by a mean 38% (0.51 eV, against a mark of 25%), and 11 of 12 measured signs were right. The largest error was 87% (2.6 eV), for O on diamond, where the search found a rebuilt layer that the real surface needn't have. Against nine measured enthalpies of reactions among main-group gases, the bare electronic energies were off by a mean 2% (0.16 eV) in r²SCAN+rVV10, 8% in RPBE, 5% in rev-vdW-DF2 and 2% in HSE06. Against four of tungsten's fluorides, which also lack spin–orbit coupling, r²SCAN+rVV10 overbound by a mean 7% (0.9 eV). Removal energies haven't been checked against measurements, and aren't etch rates. They can jump by several eV between coverages, with how well the hole heals. Of about 1,600 whose remaining atoms another calculation also reached, a fifth were over 10% lower with the rest in its lowest known form. RPBE's removal energies can be far below the others'. In one test each on Si, TiN and HfO₂, relaxing the slabs in RPBE at its own volume raised them by 1, 5 and 19% (up to 0.65 eV), which closed under a fifth of that difference. A second search, twice as hard and from another seed, ended over 0.05 eV a cell above or below the first in 3 of 78 plain overlayers, and in 33 of 76 rebuilt layers. Those 33 differed by a median 3% of the mean reaction energy (0.04 eV), and four by over 10%. On the same structures and one k-point, VASP differed from our DFT code by a mean 0.7% in both 173 reaction energies (0.01 eV) and 100 removal energies (0.03 eV).", "lowest_structure_in_r²SCAN+rVV10": "The added atoms lie on the surface, and break none of its back bonds.", "reaction_energies_eV (negative is downhill)": [{"reaction": "1/2 S₂(g) → S(surface)", "mean_from_the_starting_surface": {"r²SCAN+rVV10": -2.61, "RPBE": -2.03, "rev-vdW-DF2": -2.43}, "methods_on_its_sign": "they agree", "mean_from_1_to_2_in_the_cell": {"r²SCAN+rVV10": -2.59, "RPBE": -1.9, "rev-vdW-DF2": -2.43}}, {"reaction": "S(g) → S(surface)", "mean_from_the_starting_surface": {"r²SCAN+rVV10": -5.03, "RPBE": -4.37, "rev-vdW-DF2": -4.9}, "methods_on_its_sign": "they agree"}, {"reaction": "H₂S(g) → S(surface) + H₂(g)", "mean_from_the_starting_surface": {"r²SCAN+rVV10": -1.79, "RPBE": -1.26, "rev-vdW-DF2": -1.67}, "methods_on_its_sign": "they agree"}], "taking_off_an_atom": {"about": "The energy to take one atom of the surface into the gas, alone or with ligands from within 5 Å. PET-MAD-S ranked up to 12 unlike atoms that have enough within that reach, mostly with only their own and the nearest others, and DFT relaxed what the easiest of those left behind. That had no further search, so each value is an upper bound on its reaction's energy in this cell. A lone atom was taken from a modified site. Bonds and moves are net changes, since a like atom can drop into the hole. Only these products were tried.", "from_this_surface": [{"leaves_as": "Al(g)", "its_unpaired_electrons_in_r²SCAN+rVV10": 1, "energy_eV": {"r²SCAN+rVV10": 3.84, "RPBE": 3.1, "rev-vdW-DF2": 3.32}, "methods_on_the_sign": "they agree", "bonds_cut": {"Al–Al": 6, "Al–S": 1}, "net_bonds_gained_by_the_rest": {"Al–S": 1}, "atoms_tried": 2, "largest_move_of_the_rest_Å": 0.86}], "from_the_starting_surface": [{"leaves_as": "Al(g)", "its_unpaired_electrons_in_r²SCAN+rVV10": 1, "energy_eV": {"r²SCAN+rVV10": 3.92, "RPBE": 3.27, "rev-vdW-DF2": 3.48}, "methods_on_the_sign": "they agree", "bonds_cut": {"Al–Al": 7}, "atoms_tried": 3, "largest_move_of_the_rest_Å": 0.09}]}, "the_modified_layer": {"about": "All in r²SCAN+rVV10, as means over each group. For the surface's own atoms, two numbers are the values before and after the modification. Bonds are judged by distance. A back bond joins two of the starting surface's atoms, other than H and terminal groups, and counts as broken once it's 25% longer or another atom has gone into it. ICOHP (more negative for a stronger covalent bond, and not a bond energy) and the bond order ICOBI come from our DFT code's own, still provisional projection, and compare only between bonds of the same elements. Bader's charges are left out where their basins are in doubt. Löwdin's depend on the projection, and show only trends.", "added_atoms": [{"atoms": "2 S, bonded to 3 Al", "height_over_those_Å": 1.57, "Bader_charge_e": -1.6, "Löwdin_charge_e": -0.26, "S–Al": {"length_Å": 2.375, "range_Å": [2.28, 2.57], "ICOHP_eV": -4.28, "ICOBI": 0.62}}], "lowest_and_highest_added_atom_over_the_starting_top_Å": [1.13, 1.14], "mean_distance_to_the_nearest_like_added_atom_Å": {"S": 3.98}, "the_surface's_atoms": [{"atoms": "6 Al, bonded to 1 S of the added atoms", "rise_Å": 0.01, "Bader_charge_e": [-0.02, 0.44], "change_of_Löwdin_charge_e": 0.13, "back_bonds_an_atom": {"before": 8.3, "kept": 8.3}, "kept_back_bonds": {"to": "Al", "length_Å": [2.801, 2.849], "ICOHP_eV": [-2.03, -1.79], "ICOBI": [0.324, 0.264]}}], "broken_back_bonds_in_the_cell": 0}, "levels_eV": {"work_function_before_and_after": {"r²SCAN+rVV10": [4.18, 4.31], "RPBE": [4.03, 4.15], "rev-vdW-DF2": [4.26, 4.4]}, "its_change": {"r²SCAN+rVV10": 0.13, "RPBE": 0.12, "rev-vdW-DF2": 0.14}}, "other_structures": {"others_that_r²SCAN+rVV10_relaxed_to_within_0.01_to_0.2_eV_a_cell": 3, "some_with_other_sites_or_bonds (which needn't be the next lowest)": [{"r²SCAN+rVV10_energy_above_this_one_eV_a_cell": 0.0, "added_atoms": "2 S bonded to 2 Al. Broken bonds of the surface's own: 0."}, {"r²SCAN+rVV10_energy_above_this_one_eV_a_cell": 0.3, "added_atoms": "2 S bonded to 3 Al. Broken bonds of the surface's own: 4. New ones: 1."}]}, "structure": {"about": "Relaxed in r²SCAN+rVV10, in Cartesian Å, and without its 40 deepest atoms.", "cell": [[11.281, 0.0, 0.0], [0.0, 7.977, 0.0], [0.0, 0.0, 29.0]], "added": ["S 7.05 5.00 12.96", "S 7.05 1.02 12.95"], "others": ["Al 0.06 7.96 11.80", "Al 0.06 3.97 11.80", "Al 2.75 7.96 11.80", "Al 2.76 3.97 11.80", "Al 5.40 3.95 11.79", "Al 8.71 3.96 11.79", "Al 8.71 7.95 11.79", "Al 5.39 7.95 11.79", "Al 7.05 5.99 10.59", "Al 7.05 2.00 10.58", "Al 1.41 5.97 10.44", "Al 1.41 1.98 10.44", "Al 4.18 5.96 10.44", "Al 9.92 5.96 10.44", "Al 9.92 1.97 10.43", "Al 4.18 1.97 10.43", "Al 8.43 0.03 9.05", "Al 5.67 0.03 9.05", "Al 8.43 4.02 9.05", "Al 5.67 4.02 9.05", "Al 11.28 3.99 9.01", "Al 2.83 3.99 9.01", "Al 11.28 7.97 9.01", "Al 2.83 7.97 9.01"]}, "run_times": ["r²SCAN+rVV10 relaxation of the starting surface in our DFT code, with other functionals' single points (64 atoms): 290 s on 16 vCPUs (AMD EPYC).", "r²SCAN+rVV10 relaxations of a gas in our DFT code, with other functionals' single points, 5 runs (1 to 3 atoms): 29 to 1,029 s each on 8 vCPUs (AMD EPYC).", "relaxations with the treatment undone, on the learned potential PET-MAD-S (1.6): 48 s on 32 vCPUs (AMD EPYC 9755).", "r²SCAN+rVV10 relaxations of the surfaces that products leave behind, in our DFT code, with other functionals' single points, 2 runs (63 to 65 atoms): 502 to 539 s each on 32 vCPUs (AMD EPYC, AMD EPYC 9755).", "basin hopping on the learned potentials PET-MAD-XS and PET-MAD-S (1.6), 2 runs (66 atoms): 607 to 649 s each on 16 vCPUs (Intel Xeon).", "r²SCAN+rVV10 relaxations of a coverage's candidates in our DFT code, with other functionals' single points (66 atoms): 880 s on 32 vCPUs (Intel Xeon).", "relaxations with a learned potential, and not DFT (66 atoms): 1 s on one shared H100."]}